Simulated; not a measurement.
{"formula": "Na3NpSn2Se6", "space_group": "C2/m", "property": "altermagnetism and spin splitting", "method": {"name": "r²SCAN+rVV10", "program": "dft", "known_error": "Its classing of a given order agreed with a second analysis for all 137 antiferromagnets in our tests, so it is as sure as the calculated order and structure."}, "notes": ["These values belong to the calculated collinear order, which may well not be the real one, and another order would have others.", "The values leave out spin–orbit coupling.", "The remaining notes are on the crystal's structure and ground state.", "A partly filled 5f shell has several states in r²SCAN, and a calculation can end in one that is up to 0.1 eV per atom above the lowest, with another gap and another ranking of the magnetic orders.", "The moments on neptunium are the spins alone, without the orbital moment, which opposes the spin and is usually as large or larger. The real moments on neptunium, and their order, may be quite different, or they may vanish.", "r²SCAN+rVV10 can give a metal moments that are too large, or that the real one lacks, and can choose the wrong order."], "values": {"is_altermagnet": false, "largest_spin_moment_within_a_sphere_μB": 3.08}, "structure": {"cell": {"a": 7.248, "b": 12.543, "c": 7.198, "beta": 109.61}, "sites": [["Na", "2a", 0, 0, 0], ["Na", "4g", 0, 0.3278, 0], ["Np", "2d", 0, 0.5, 0.5], ["Sn", "4h", 0, 0.1654, 0.5], ["Se", "4i", 0.2548, 0, 0.733], ["Se", "8j", 0.2392, 0.3382, 0.733]], "relaxed_in": "r²SCAN+rVV10", "starting_structure": "a calculated one from the Alexandria database"}, "ground_state": {"method": "r²SCAN+rVV10", "program": "dft", "energy_above_hull_meV_per_atom": 22, "magnetic_order": "antiferromagnetic"}, "notes_on_the_results": {"notes": ["In the calculated order, spins are opposed in all of the Np–Np pairs at 7.20 Å and in 2/3 at 7.24 Å. The real crystal's pattern can be another.", "It isn't an altermagnet, since a translation takes one spin's atoms to the other's, which makes the two spins' bands the same at every k-point. None of the orders that were searched is one.", "The remaining notes are on the crystal's structure and ground state.", "The ground state's Fermi level lies about 0.4 eV below a gap of about 0.3 eV, with 2 holes between them for every 24 atoms. r²SCAN puts the filled 5f levels of neptunium too high and the empty ones too low, which can close a gap."]}}